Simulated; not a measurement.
{"formula": "Sr2CoScAsO3", "space_group": "P4/nmm", "property": "magnetic ground state among collinear orders", "method": {"name": "r²SCAN", "program": "dft", "known_error": "On oxides and halides that come out as metals without a U in our tests, it told rightly whether a magnet has a net moment or is an antiferromagnet in 25 of 44, and gave moments to 32 of 38 that have no magnetic order."}, "notes": ["The moments are spins alone, and a site's is that within a sphere whose radius is about 0.4 of its atom's shortest bond.", "The polarisation is averaged over about 0.1 eV.", "Moments that are too large can reverse the polarisation's sign, as they do in iron.", "In our tests r²SCAN made most magnetic metals' net moments too large, a few by over half. A weak moment can be several times too large, and even a large one may not be real.", "Without a U, r²SCAN can turn an insulating oxide or halide with moments into a metal."], "caution": "Some of these results are doubtful; see the notes after them.", "values": {"magnetic_order": "ferromagnetic", "kind_of_order_is_decided_in_this_method": false, "net_moment_μB_per_formula_unit": 0.58, "magnetisation_T": 0.054, "site_moments_μB": {"Co": 0.64}, "spin_polarisation_at_fermi_level_percent": 35, "list_of_orders": [{"order": "spins opposed in none of the Co–Co pairs at 2.86 Å and all at 15.48 Å", "energy_meV_per_magnetic_atom": 0.0}, {"order": "parallel spins", "energy_meV_per_magnetic_atom": 0}, {"order": "spins opposed in half of the Co–Co pairs at 2.86 Å and all at 15.48 Å (1.1 μB on Co)", "energy_meV_per_magnetic_atom": 28}, {"order": "spins opposed in half of the Co–Co pairs at 2.86 Å and none at 15.48 Å (1.1 μB on Co)", "energy_meV_per_magnetic_atom": 28}, {"order": "spins opposed in all of the Co–Co pairs at 2.86 Å and all at 15.48 Å (0.8 μB on Co)", "energy_meV_per_magnetic_atom": 91}]}, "structure": {"origin_choice": 2, "cell": {"a": 4.047, "c": 15.477}, "sites": [["Sr", "2c", 0.25, 0.25, 0.1821], ["Sr", "2c", 0.25, 0.25, 0.4124], ["Co", "2a", 0.75, 0.25, 0], ["Sc", "2c", 0.25, 0.25, 0.6957], ["As", "2c", 0.25, 0.25, 0.9258], ["O", "2c", 0.25, 0.25, 0.5679], ["O", "4f", 0.75, 0.25, 0.2828]], "relaxed_in": "r²SCAN", "starting_structure": "a calculated one from the Open Quantum Materials Database"}, "ground_state": {"method": "r²SCAN", "program": "dft", "energy_above_hull_meV_per_atom": 0}, "notes_on_the_results": {"notes": ["By their coarse meshes of k-points, the list's energies can be several meV off.", "The magnetic order is undecided, since the lowest states are too close to rank with confidence. One of them has opposed spins and no net moment, and the values are for another.", "This is the lowest state found from 16 collinear starts. The list's distances and energies, per Co, are from rougher runs with fewer k-points, on the structure relaxed from parallel spins. With the full k-points, and relaxed only where that promised a gain, the best other state lies within 0.1 meV per Co of it. The list leaves out further states, from +30 up."]}}